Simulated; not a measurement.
{"step": "SiF(CH3)3* → SiF(CH3)2* + CH3*", "face": "Pt(111)", "about": "Part of a network of reactions for the thermal atomic layer deposition of Pt on itself. The slab was cut from the crystal at rev-vdW-DF2's lattice (a = 3.954 Å), and is 6.8 Å thick, with its lowest 50% of atoms held. In rev-vdW-DF2's tests of this slab with Cl, CO and an adatom, a finer k-mesh than the energies' moved an energy of adsorption by up to 0.02 eV (1.5%), a wider cell (where the site was the same) by 0.03 eV (1.7%), and more held layers by 0.04 eV (2.7%), where the percentages are of those energies' mean size.", "method": "Plane-wave PAW DFT in our DFT code. rev-vdW-DF2 made the structures and vibrations, from starts that learned potentials proposed, and r²SCAN+rVV10, optB88-vdW and RPBE are single points on those structures. optB88-vdW is close kin to rev-vdW-DF2, so their agreement shows little, and RPBE has no dispersion, so it binds large fragments too weakly. A star marks what is adsorbed. Each fragment is alone in its cell on a clean face, where a film that grows is crowded and rough. Energies are electronic, with no zero-point energy unless they say so. The slab is Pt76, with its lowest 38 atoms held, in a cell of 1.29 nm² by 27.5 Å, with a dipole correction. Its k-mesh is 2×2 shifted for structures and 3×3 shifted for energies, which are extrapolated from a Gaussian smearing of 0.2 eV. Each energy had a search for lower electronic states. rev-vdW-DF2's also tested for a magnet, and the other methods have spin only where it found one. Wavenumbers are with the slab held still, so by the reduced mass the stretch of a bond to one of its atoms is too low, by up to about half where that atom is much the lighter. Reactants and products are each at their lowest found, and apart, from runs that aren't among those timed here. For a metal complex that any cycle doses, a whole silane, H2, O2, O3 and N2O, that is only among the forms in which it lands from the gas. Free molecules and solids were relaxed in rev-vdW-DF2 too, in cells and meshes of their own, and each method has one cutoff for them and the slab. Atoms count as bonded within 1.22 times the sum of their covalent radii plus 0.1 Å, and hollows of different stacking aren't told apart.", "search": "The learned potential PET-MAD began 18 scans and 40 guesses with the bonds half made, and refined the lowest, which it also tried at 24 other places. Another learned potential climbed from 32 copies of the lowest tops. DFT tried 3 of the lowest paths, and a lower one may exist. Moves between sites and conformers are taken to be faster than the step. One calculator jumped between all these structures, which is the likely cause of any warning on its trajectory's energy.", "known_errors": ["Against 15 barriers of small molecules on Ru, Rh, Ir and NiAl, derived from measurements (three are those of functionals that match molecular beams, one of them RPBE), the mean absolute error was 0.41 eV (46% of the mean size) in rev-vdW-DF2, 0.50 (55%) in r²SCAN+rVV10, 0.35 (39%) in optB88-vdW and 0.16 (18%) in RPBE. On average rev-vdW-DF2 put the 7 from the gas 0.56 eV (77%) too low, the 5 splittings on the surface 0.29 eV (31%) too low and the 3 recombinations 0.28 eV (22%) too high. In rev-vdW-DF2, 29 differences between them of over 0.2 eV (0.87 on average) were 58% off, and 86% had the right sign. So rev-vdW-DF2 missed our pass mark (0.2 eV and 25%, with differences under 50% off and 85% right in sign). RPBE met it. Trends between faces are barely tested. No measured case had a halogen, a precursor or a large ligand, or was on Mo or a silicide.", "A random 162 steps were searched again on PET-MAD alone, about three times as hard and from another seed. In rev-vdW-DF2 its top was over 0.1 eV lower (about 14% of a typical barrier) in 24, and that much higher in 11. Only 10 of the lower ones were converged saddles that lead to the products, and those were at most 0.5 eV lower.", "As a test of the program alone, VASP made r²SCAN+rVV10 single points on the same structures for 1099 steps of smaller fragments without spin. Its barriers differed from our DFT code's by a mean 0.004 eV (0.6% of their mean size), and by at most 0.03."], "outcome": "The top is a saddle that was converged on DFT's forces, with a negative curvature along its mode. DFT relaxations from its two sides gave the structures before and after it. Those could stop at 0.05 eV/Å, so either may be a shelf and no true minimum.", "top_above_the_reactants_eV": {"rev-vdW-DF2": 0.96, "r²SCAN+rVV10": 0.9, "optB88-vdW": 1.06, "RPBE": 1.44, "range": "0.54 eV, 50% of their mean size (0.16 eV without RPBE)"}, "top_above_the_free_molecule_eV": {"rev-vdW-DF2": 0.49, "r²SCAN+rVV10": 0.29, "optB88-vdW": 0.48, "RPBE": 1.76, "range": "1.47 eV, 195% of their mean size (0.20 eV without RPBE)", "signs": "agree"}, "reaction_energy_eV": {"rev-vdW-DF2": -1.01, "r²SCAN+rVV10": -1.22, "optB88-vdW": -0.98, "RPBE": -0.62, "range": "0.60 eV, 63% of their mean size (0.24 eV without RPBE)", "signs": "agree"}, "rates": {"about": "By transition-state theory, at kT/h over the highest in free energy of the top and the two sides, with no tunnelling, diffusion or count of equivalent paths. Where two fragments meet, a constant is per site, and is to be multiplied by both coverages. The adsorbate's atoms vibrate harmonically on a rigid slab, with imaginary modes and those under 50 cm⁻¹ raised to that, which understates the entropy of what is loosely bound.", "°C": [200, 300, 400], "forward": {"rev-vdW-DF2_zero_point_change_to_the_top_eV": 0.0, "rev-vdW-DF2_prefactor_over_the_top_at_300_°C_per_s": "3.2e+11", "log10_rate_constant_per_s": {"rev-vdW-DF2": [1.2, 3.0, 4.3], "r²SCAN+rVV10": [1.9, 3.6, 4.8], "optB88-vdW": [0.1, 2.1, 3.5], "RPBE": [-3.9, -1.2, 0.7], "range": [5.8, 4.8, 4.1], "range_without_RPBE": [1.8, 1.5, 1.3]}}, "backward": {"rev-vdW-DF2_zero_point_change_to_the_top_eV": -0.03, "rev-vdW-DF2_prefactor_over_the_top_at_300_°C_per_s": "1.0e+12", "log10_rate_constant_per_s": {"rev-vdW-DF2": [-8.7, -5.1, -2.6], "r²SCAN+rVV10": [-10.2, -6.3, -3.6], "optB88-vdW": [-9.4, -5.7, -3.1], "RPBE": [-9.7, -5.9, -3.2], "range": [1.5, 1.2, 1.0], "range_without_RPBE": [1.5, 1.2, 1.0]}}, "from_the_gas": {"about": "Of an ideal gas that is trapped at every collision, and then either leaves or takes this step, on 15 sites a nm².", "collisions_per_site_and_s_at_10_Pa": [8400.0, 7600.0, 7100.0], "log10_chance_per_collision": {"rev-vdW-DF2": [-9.4, -8.3, -7.6], "r²SCAN+rVV10": [-7.2, -6.6, -6.1], "optB88-vdW": [-9.2, -8.2, -7.5], "RPBE": [-22.8, -19.5, -17.1], "range": [15.6, 12.9, 11.0], "range_without_RPBE": [2.2, 1.7, 1.5]}}}, "in_rev-vdW-DF2": {"apart": {"SiF(CH3)3*": "no bond to the slab", "CH3*": "C to 1 Pt", "SiF(CH3)2*": "Si to 1 Pt"}, "along_the_path": {"before": {"eV_against_the_top_on_the_structures_mesh": -1.0, "parting_Si5–C6_Å": 1.87, "bonded": "no bond to the slab"}, "top": {"eV_against_the_top_on_the_structures_mesh": 0.0, "parting_Si5–C6_Å": 2.35, "bonded": "C to 1 Pt"}, "after": {"eV_against_the_top_on_the_structures_mesh": -1.74, "parting_Si5–C6_Å": 3.97, "bonded": "Si to 1 Pt; C to 1 Pt"}}, "at_the_top": {"bonds_to_the_slab_Å": {"C6–Pt(s)": [2.05]}, "own_bonds_Å": {"C1–Si5": 1.85, "Si5–C6": 2.35, "Si5–C10": 1.85, "Si5–F14": 1.62}, "bader_charge_e": 0.46, "bader_charges_e": {"C1": -0.78, "Si5": 2.7, "C6": -0.23, "C10": -0.78, "F14": -0.85}, "work_function_eV": {"clean": 5.95, "with_it": 4.97}, "d_band_centre_of_the_bonded_atoms_when_clean_eV": -2.18, "largest_move_of_a_slab_atom_Å": 0.14, "wavenumbers_cm-1": "78i 40i 34 84 91 128 134 148 152 173 209 212 277 287 540 615 656 689 747 768 797 809 852 896 1014 1232 1238 1324 1364 1372 1374 1383 1389 2762 2879 2918 2918 2997 3002 3003 3010 3011", "structure_Å": "C1 0.00 0.00 3.27; H2 0.00 1.01 2.84; H3 -0.33 0.06 4.32; H4 -0.70 -0.61 2.69; Si5 1.68 -0.77 3.29; C6 3.34 0.48 2.18; H7 3.48 -0.62 2.36; H8 2.36 0.96 2.39; H9 4.08 0.99 2.81; C10 1.93 -2.61 3.27; H11 1.14 -3.10 2.68; H12 2.90 -2.91 2.86; H13 1.88 -2.94 4.32; F14 2.39 -0.25 4.64; Pt(s) 3.54 0.62 0.14"}}, "notes": ["SiF(CH3)3* is taken as it lands from the gas, with no full bond from its Si to the slab. A form with one may be much lower, and may be the one in which it lands on another face.", "In RPBE the reactant lies above the free molecule at this structure, so that method's rates here mean little."], "run_times": ["a search for a fragment's poses with the learned potential PET-MAD (90 atoms): 754 s on 16 vCPUs (Intel Xeon).", "a search for a step's saddles with the learned potential PET-MAD (90 atoms): 1,284 s on 16 vCPUs (AMD EPYC).", "rev-vdW-DF2 search for a saddle and its ends in our DFT code, with the learned potential PET-MAD choosing the steps, 2 runs (90 atoms): 2,292 to 4,117 s each on 16 vCPUs (AMD EPYC, Intel Xeon).", "rev-vdW-DF2 relaxation of a slab in our DFT code (76 atoms): 85 s on 16 vCPUs (Intel Xeon).", "rev-vdW-DF2 single point on a slab in our DFT code, with a search for lower electronic states, 3 runs (76 to 90 atoms): 122 to 2,462 s each on 16 vCPUs (Intel Xeon).", "r²SCAN+rVV10 single point on a slab in our DFT code, with a search for lower electronic states, 2 runs (76 to 90 atoms): 362 to 477 s each on 16 vCPUs (AMD EPYC).", "optB88-vdW single point on a slab in our DFT code, with a search for lower electronic states, 2 runs (76 to 90 atoms): 111 to 224 s each on 16 vCPUs (AMD EPYC, Intel Xeon).", "RPBE single point on a slab in our DFT code, with a search for lower electronic states, 2 runs (76 to 90 atoms): 108 to 178 s each on 16 vCPUs (AMD EPYC, Intel Xeon).", "searches for saddles and their ends with a learned potential, and not DFT (90 atoms): 24 s on one shared H100.", "rev-vdW-DF2 force constants of an adsorbate by finite differences in our DFT code, 3 runs (90 atoms): 756 to 972 s each on 16 vCPUs (AMD EPYC)."]}